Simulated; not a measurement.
{"formula": "SrLaBi2S6", "space_group": "P2_1/c", "property": "surface energy and band edges", "of": {"face": "(0 0 1)", "terminations": ["S (out of LaS), with Sr at 1.32 Å beneath it as cut", "S, with La (out of LaS) at 0.67 Å and S at 1.29 Å beneath it as cut"]}, "method": {"name": "r²SCAN+rVV10 on a slab", "program": "dft"}, "notes": ["The cut isn't flat, but goes round some atoms.", "The slab's two sides differ, so its energy and stress are their means, and any pair of numbers is in the order of the terminations.", "The slab is bare and stoichiometric. A learned potential (PET-OMat) chose its cut.", "The values leave out spin–orbit coupling.", "The remaining notes are on the crystal's structure and ground state.", "Without spin–orbit coupling, the gap in r²SCAN+rVV10 of a compound of Pb, Bi or Po can be far wider than the real one, as it is in PbTe and Bi₂Te₃.", "With spin–orbit coupling a gap in r²SCAN+rVV10 is usually too narrow, so it needn't be nearer the real one than the gap without."], "caution": "Some of these results are doubtful; see the notes after them.", "values": {"mean_surface_energy_J_per_m2": null, "ionisation_energy_eV": null, "electron_affinity_eV": null}, "structure": {"cell": {"a": 4.177, "b": 14.772, "c": 16.105, "beta": 92.93}, "sites": [["Sr", "4e", 0.2079, 0.2216, 0.328], ["La", "4e", 0.1857, 0.1254, 0.5914], ["Bi", "4e", 0.2531, 0.6284, 0.4704], ["Bi", "4e", 0.2805, 0.5158, 0.7009], ["S", "4e", 0.1561, 0.5428, 0.2008], ["S", "4e", 0.1864, 0.085, 0.9102], ["S", "4e", 0.2342, 0.1749, 0.1331], ["S", "4e", 0.2866, 0.7093, 0.0288], ["S", "4e", 0.2997, 0.6717, 0.7779], ["S", "4e", 0.3431, 0.0118, 0.4473]], "relaxed_in": "r²SCAN+rVV10", "starting_structure": "a guess, made by putting other elements into another crystal's structure, and relaxing or resizing it with learned potentials", "slab": {"atoms": 80, "thickness_A": 32.2, "surface_cell": {"a": 4.18, "b": 14.77, "gamma": 90.0}}}, "ground_state": {"method": "r²SCAN+rVV10", "program": "dft", "energy_above_hull_meV_per_atom": 0, "magnetic_order": "none"}, "notes_on_the_results": {"notes": ["As cut, the slab seems to have an electric field inside, from a polar cut or from charge that passes between its sides, and it wasn't relaxed. Another termination of this face needn't have one. Such a field tilts a slab's levels, and makes its energy depend on its thickness. So its figures are unreliable, and none is given as a value.", "The cut breaks 4.9 Bi–S (2.80 to 3.02 Å), 4.9 La–S (3.01 to 3.07 Å) and 4.9 Sr–S (3.05 to 3.22 Å) bonds per nm², besides 1.6 Bi–S (3.31 Å) and 1.6 Sr–S (3.67 Å) contacts, for the two new faces together.", "The remaining notes are on the crystal's structure and ground state.", "The ground state's band edges weren't searched for again with spin–orbit coupling, so its gap with that may be too wide."], "on_the_method": {"known_error": "None applies, since it gives no value."}}, "run_times": {"this_property": ["The learned potential PET-OMat, first guess at the structure, which DFT may not use (40 atoms): 15 s on 4 vCPUs (AMD EPYC).", "The learned potential PET-OMat, screening and relaxations of candidate slabs, 3 runs (at most 128 atoms): from 2.1 min (1 face) to 11 min (11 faces) on 16 vCPUs (AMD EPYC), summing to 15 min.", "r²SCAN+rVV10 single point, 21 runs: from 15 s (40 atoms, 42 k-points) to 9.8 min (80 atoms, 52 k-points, cell with vacuum) on 16 vCPUs, summing to 55 min.", "r²SCAN+rVV10 single point (160 atoms, 28 k-points, cell with vacuum): 16 min on 32 vCPUs (Intel Xeon).", "r²SCAN+rVV10 relaxation in a fixed cell, 8 runs (cell with vacuum): from 60 s (40 atoms, 12 k-points, 7 steps) to 4.3 min (80 atoms, 27 k-points, 7 steps) on 16 vCPUs, summing to 19 min.", "HSE06 single point with band energies (40 atoms, 6 k-points, bands at 4 k-points): 64 s on 32 vCPUs (Intel Xeon).", "r²SCAN+rVV10 single point with band energies, 2 runs: 15 s (40 atoms, 24 k-points, bands at 1 k-point) and 93 s (80 atoms, 14 k-points, bands at 16 k-points, cell with vacuum) on 16 vCPUs.", "HSE06 single point, 3 runs (40 atoms, cell with vacuum): from 96 s (10 k-points) to 6.7 min (4 k-points) on 16 vCPUs, summing to 14 min.", "Together these used 37 vCPU-hours.", "These runs were for 6 cuts of its faces together."]}}